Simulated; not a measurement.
{"formula": "CuNiF2", "space_group": "R-3m", "property": "magnetic ground state among collinear orders", "method": {"name": "r²SCAN+U+rVV10 (U = 2.4 eV on Ni)", "program": "dft", "known_error": "On oxides and halides with a U in our tests, it told rightly whether a magnet has a net moment or is an antiferromagnet in 158 of 184, missed measured ordered moments by 0.3 μB on average, and gave an order to 10 of 11 that really have none. Its competing phases and elements may have used any of our builds. Put on one zero, their energies agreed within 0.13 meV per atom in nine of ten, but about one magnetic run in fifty ended in another state."}, "notes": ["The moments are spins alone, and a site's is that within a sphere whose radius is about 0.4 of its atom's shortest bond.", "Moments that are too large can reverse the polarisation's sign, as they do in iron."], "caution": "Some of these results are doubtful; see the notes after them.", "values": {"magnetic_order": "ferromagnetic", "kind_of_order_is_decided_in_this_method": false, "net_moment_μB_per_formula_unit": 2.0, "magnetisation_T": 0.42, "site_moments_μB": {"Ni": 1.71, "F": 0.11}, "spin_polarisation_at_fermi_level_percent": -3, "list_of_orders": [{"order": "parallel spins", "energy_meV_per_magnetic_atom": 0}, {"order": "spins opposed in none of the Ni–Ni pairs at 2.86 Å, none at 4.95 Å and all at 7.97 Å", "energy_meV_per_magnetic_atom": 1.6}, {"order": "spins opposed in 1/3 of the Ni–Ni pairs at 2.86 Å, 2/3 at 4.95 Å and 1/6 at 7.97 Å", "energy_meV_per_magnetic_atom": 4.0}, {"order": "spins opposed in 2/3 of the Ni–Ni pairs at 2.86 Å, 2/3 at 4.95 Å and 1/3 at 7.97 Å", "energy_meV_per_magnetic_atom": 10.4}]}, "structure": {"cell": {"a": 2.858, "c": 23.478}, "sites": [["Cu", "3a", 0, 0, 0], ["Ni", "3b", 0, 0, 0.5], ["F", "6c", 0, 0, 0.1203]], "relaxed_in": "r²SCAN+U+rVV10 (U = 2.4 eV on Ni)", "starting_structure": "a calculated one from the Alexandria database"}, "ground_state": {"method": "r²SCAN+U+rVV10", "program": "dft", "energy_above_hull_meV_per_atom": 529}, "notes_on_the_results": {"notes": ["By their coarse meshes of k-points, the list's energies can be several meV off.", "The polarisation is averaged over about 0.1 eV, and is negative since it favours the minority spin.", "The magnetic order is undecided, since the lowest states are too close to rank with confidence. One of them has opposed spins and no net moment, and the values are for another.", "No state is clearly lower than this one, of those found from 12 collinear starts. The list's distances and energies, per Ni, are from rougher runs with fewer k-points, on the structure relaxed from parallel spins. With the two compared states relaxed and with the full k-points, the best other state lies 0.2 meV per Ni lower. That is so slight that parallel spins are shown by convention. The list leaves out further states, from +11.3 up.", "The electrons with a U may settle in several states, and this is the lowest that a search found in this cell.", "The crystal comes out as a metal with its U, which suits insulators: a U favours moments, and an order of charges or orbitals that would open a gap can be missed."]}}